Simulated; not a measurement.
{"formula": "Er5Si4", "space_group": "Pnma", "property": "relaxed structure and formation energy", "method": {"name": "r²SCAN", "program": "our DFT code", "known_error": "On compounds of trivalent lanthanides with 4f in the core in our tests, it missed measured volumes by 1.5% and five formation enthalpies by 0.1 eV per atom on average. Its competing phases and elements may have used any of our builds. Put on one zero, their energies agreed within 0.13 meV per atom in nine of ten, but about one magnetic run in fifty ended in another state."}, "notes": ["A learned potential took the relaxation's first steps, and DFT finished it. No distortion of lower symmetry was looked for, except any that an order of spins or orbitals brings, so the crystal may be unstable against one.", "The hull is built from a list of measured and predicted phases of these elements, in the same method. Most of those were relaxed by a learned potential and then loosely by DFT, which in a few left the potential's cell as it was.", "The states at the Fermi level are averaged over about 0.1 eV.", "A label such as Er1 counts that element's sites, in the structure's order.", "Er is calculated as trivalent, with its 4f electrons held in the core, so their moment and levels are left out. Its PAW file is pslibrary's, regenerated with an added f projector that was set by agreement with VASP."], "caution": "Some of these results are doubtful; see the notes after them.", "values": {"formation_energy_eV_per_atom": -0.82, "energy_above_hull_meV_per_atom": 21, "band_gap_eV": 0.0, "states_at_fermi_level_per_eV_per_atom": 0.68, "unenhanced_sommerfeld_coefficient_mJ_per_K2_per_mol_of_atoms": 1.6, "density_g_per_cm3": 7.85, "volume_Å3_per_atom": 22.29, "magnetic_order_without_4f_moments": "ferromagnetic", "kind_of_order_is_decided_in_this_method": false, "net_moment_without_4f_moments_μB_per_formula_unit": 1.07, "dimensions_of_bonding": 3, "is_polar": false, "nearest_neighbours_Å": {"Si–Si": 2.47, "Er–Si": 2.82}, "neighbours": {"Er1": "6 Si at 2.87 to 3.22 Å and 8 Er at 3.35 to 3.48 Å", "Er2": "7 Si (6 at 3.00 to 3.10 and 1 at 3.65 Å) and 7 Er at 3.44 to 3.83 Å", "Er3": "6 Si at 2.82 to 2.99 Å and 8 Er at 3.35 to 3.83 Å", "Si1": "1 Si at 2.54 Å and 8 Er at 2.87 to 3.22 Å", "Si2": "1 Si at 2.54 Å and 8 Er at 2.88 to 3.10 Å", "Si3": "1 Si at 2.47 Å and 8 Er (7 at 2.82 to 3.09 and 1 at 3.65 Å)"}, "lowest_mixture_of_other_formulas": [{"formula": "ErSi", "space_group": "Pnma", "share_of_atoms": 0.556, "formation_energy_eV_per_atom": -0.891, "structure_is_from": "the Materials Project"}, {"formula": "Er5Si3", "space_group": "P6_3/mcm", "share_of_atoms": 0.444, "formation_energy_eV_per_atom": -0.78, "structure_is_from": "the Materials Project"}], "energy_above_that_mixture_meV_per_atom": 21}, "measured": ["Measured at an unlisted temperature: a = 7.284 Å, b = 14.363 Å and c = 7.594 Å (Pecharsky et al., Physical Review Letters 91, 207205, 2003; COD 1533995). The relaxed volume is 1.0% larger. In the measured cell, the relaxed fractional coordinates put every atom within 0.08 Å of its measured place. One Si atom's nearest Si in the measured crystal lies at 2.55 Å, and in the relaxed one those two lie 2.47 Å apart. Either the calculation or the measurement may be at fault, since published coordinates are often much less sure than the cell.", "Measured: density 7.983 g/cm³ (X-ray).", "Measured: volume 22.07 Å³/atom (diffraction)."], "structure": {"cell": {"a": 7.345, "b": 14.392, "c": 7.592}, "sites": [["Er", "4c", 0.1469, 0.25, 0.0099], ["Er", "8d", 0.0289, 0.5988, 0.6828], ["Er", "8d", 0.1833, 0.6232, 0.1788], ["Si", "4c", 0.0189, 0.25, 0.6047], ["Si", "4c", 0.2659, 0.25, 0.3708], ["Si", "8d", 0.1458, 0.0404, 0.9721]], "relaxed_in": "r²SCAN", "before_relaxation": {"source": "a measured one from the Crystallography Open Database", "space_group": "Pnma", "cell": {"a": 7.284, "b": 14.363, "c": 7.594}, "sites": [["Er", "4c", 0.1547, 0.25, 0.0118], ["Er", "8d", 0.0199, 0.5961, 0.6802], ["Er", "8d", 0.1771, 0.6232, 0.1786], ["Si", "4c", 0.0262, 0.25, 0.6048], ["Si", "4c", 0.2737, 0.25, 0.3704], ["Si", "8d", 0.154, 0.0391, 0.9703]]}}, "notes_on_the_results": {"notes": ["Its only moments lie outside the 4f shells of Er. The real crystal's order would be set by the 4f moments, which are left out.", "The formation energy is relative to hcp Er (with weak ferromagnetic 5d moments in r²SCAN; another order or stacking of that metal may lie slightly lower) and diamond Si.", "Another structure of this formula, a measured one (COD 1533997) in space group P2_1/c, lies 4 meV per atom below the crystal, which counts as a tie, and has nearly the same volume.", "The relaxed crystal is itself among the listed phases, one from the Materials Project, and the Materials Project or the COD lists a sample in its space group.", "Formation energies here have false steps from one lanthanide to the next. The energy above the hull mostly cancels these steps. These calculations overstate the lanthanides' contraction.", "The magnetic order is undecided, since the lowest states are too close to rank with confidence. DFT often gives a metal weak moments, outside its 4f shells, that the real one lacks, so this one's may not be real. In the real crystal, ordered 4f spins can induce such weak moments, and set their order."]}, "run_times": {"relaxation_and_ground_state": ["The learned potential PET-OMat, first guess at the structure, which DFT may not use (36 atoms): 12 s on 4 vCPUs (AMD EPYC).", "Our DFT code, r²SCAN single point, 14 runs: from 16 s (36 atoms, 48 k-points, light settings) to 3.9 min (72 atoms, 32 k-points, spin-polarised, light settings) on 16 vCPUs (AMD EPYC), summing to 16 min.", "Our DFT code, r²SCAN relaxation, 2 runs (36 atoms, 48 k-points, 5 steps): 49 s and 82 s (spin-polarised) on 16 vCPUs (AMD EPYC).", "Our DFT code, r²SCAN single point with band energies (36 atoms, 120 k-points, bands at 84 k-points, spin-polarised): 6.3 min on 16 vCPUs (Intel Xeon).", "Together these used 6.7 vCPU-hours."]}}